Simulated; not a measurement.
{"material": "amorphous Al₀.₇Y₀.₃O₁.₅ on SiGe", "family": "amorphous insulators on silicon, germanium and other cubic channels", "design": {"channel": "SiGe", "host": "Al", "guest": "Y", "share": 0.3, "nitrogen": 0}, "what": "one periodic stack of amorphous Al₀.₇Y₀.₃O₁.₅ and SiGe(001), with two interfaces", "formula": "Al38Y16Ge44O97Si44", "method": "A stack is periodic, with two abrupt interfaces on SiGe(001), and has no native oxide, interlayer, hydrogen or fixed charge. The insulator has just enough extra anions to take the electrons of the faces' cut bonds. The channel is an unstrained, ordered cell of eight atoms, and not a random alloy. The insulator was melted and quenched between the faces by the learned potential PET-MAD, with every mass set to 25 u, under restraints that keep the channel whole, its back bonds free of anions, the anions apart and the film unpolarised. Then r²SCAN relaxed it for up to about eight steps at one k-point, with the channel's inner planes held, and lined up the two sides by the potentials at their atoms. The insulator's edges are medians over 6 cells of the glass alone, which PET-MAD quenched and r²SCAN relaxed. They are from PBE0 with 1/ε∞ of exact exchange, in one snapshot of PET-MAD's zero-point and 300 K vibrations. The channel's edges are HSE06's at r²SCAN's lattice, with the valence edge raised as spin–orbit coupling raises r²SCAN's. The code is our DFT code, but for the channel's lattice and spin–orbit shift and the glass's ε∞, which are VASP's.", "check_against_measurements": {"summary": "This method failed its check, against internal photoemission from one group on 12 channels and photoemission from seven groups on silicon. Between channels, a change in the insulator's conduction edge over the channel's valence edge was 0.68 eV off (root mean square), where 0.5 was allowed and predicting no change gives 0.70. A change of insulator was 0.69 eV off for electrons, against 0.64, and 0.87 for holes, against 0.92. Without silica, both were about twice as far off as predicting no change. Against internal photoemission, the conduction edges of insulators other than silica lay 0.5 eV too low on silicon, on average, and 0.5 eV too high on germanium. Barriers for holes were 0.7 eV too high on average, and Al₂O₃'s and HfO₂'s on silicon 0.9 to 2.3 eV too high. Nine of the alloy channels weren't compared, SiGe among them. The channel's gap, which the barrier for electrons subtracts, is unchecked, as are the density, the permittivity and the bonds.", "properties": {}}, "caveats": ["The potential feels no long-range field, and it sets where the ions near the interface end up, and so the interface's dipole. Melting eight pairs again in r²SCAN moved their mean barriers by up to 0.7 eV, and the standard errors leave that out.", "A stack has a gap if r²SCAN gives it over 0.3 eV at its one k-point. The others are averaged in, and the mean is unsound if they are the majority.", "By our own rule, a cell is partly crystallised if its cations' strongest Bragg peak is over half a perfect crystal's. Glassy ones have 0.15 to 0.4 of it, and some lie between.", "The hybrid's gaps of these glasses can miss those of real films by about 2 eV either way. Silica's is 9.9 eV against a measured 8.9 (Afanas'ev and Stesmans, 2000)."], "this_stack": {"electron_barrier_ev": 1.91, "hole_barrier_ev": 3.791, "r2scan_gap_at_one_k_point_ev": 1.095}, "mean_of_all_stacks": {"electron_barrier_ev": 2.114, "hole_barrier_ev": 3.586, "percent_with_a_gap": 90.0}, "partly_crystallised": false, "strongest_bragg_peak_of_the_cations": 0.226, "mean_atom_of_the_channel_faces": {"bonds_to_insulator_anions": 2.062, "bonds_to_insulator_cations": 0.0, "bonds_along_the_face": 0.0, "share_with_under_four_bonds": 0.0}, "largest_force_left_ev_angstrom": 0.059, "quench_ps": 14.1, "structure_from_learned_potential": {"lattice_angstrom": [[11.106, 0.0, 0.0], [0.0, 11.106, 0.0], [0.0, 0.0, 31.262]], "sites_fractional": [["Si", 0.9841, 0.985, 0.4425], ["Ge", 0.289, 0.2809, 0.4424], ["Si", 0.9803, 0.4863, 0.4475], ["Ge", 0.2719, 0.7683, 0.4451], ["Si", 0.4924, 0.9709, 0.4529], ["Ge", 0.766, 0.2743, 0.4397], ["Si", 0.4879, 0.4931, 0.4398], ["Ge", 0.773, 0.7767, 0.444], ["Si", 0.1224, 0.3795, 0.4029], ["Ge", 0.3974, 0.1221, 0.4043], ["Si", 0.1233, 0.8756, 0.401], ["Ge", 0.3783, 0.6292, 0.3977], ["Si", 0.6218, 0.3819, 0.3968], ["Ge", 0.8799, 0.1245, 0.3986], ["Si", 0.6221, 0.879, 0.4016], ["Ge", 0.8848, 0.6263, 0.4009], ["Si", 0.0073, 0.2512, 0.3563], ["Ge", 0.2514, 0.0062, 0.3583], ["Si", 0.0067, 0.7511, 0.3557], ["Ge", 0.2447, 0.5031, 0.3561], ["Si", 0.5062, 0.2487, 0.3553], ["Ge", 0.7453, 0.0031, 0.3558], ["Si", 0.5064, 0.7519, 0.3555], ["Ge", 0.7501, 0.5073, 0.3552], ["Si", 0.1223, 0.125, 0.3109], ["Ge", 0.3778, 0.375, 0.3109], ["Si", 0.1223, 0.625, 0.3109], ["Ge", 0.3778, 0.875, 0.3109], ["Si", 0.6223, 0.125, 0.3109], ["Ge", 0.8778, 0.375, 0.3109], ["Si", 0.6223, 0.625, 0.3109], ["Ge", 0.8778, 0.875, 0.3109], ["Si", 0.0027, 0.0, 0.2664], ["Ge", 0.2472, 0.25, 0.2664], ["Si", 0.0027, 0.5, 0.2664], ["Ge", 0.2472, 0.75, 0.2664], ["Si", 0.5027, 0.0, 0.2664], ["Ge", 0.7472, 0.25, 0.2664], ["Si", 0.5027, 0.5, 0.2664], ["Ge", 0.7472, 0.75, 0.2664], ["Si", 0.1223, 0.375, 0.222], ["Ge", 0.3778, 0.125, 0.222], ["Si", 0.1223, 0.875, 0.222], ["Ge", 0.3778, 0.625, 0.222], ["Si", 0.6223, 0.375, 0.222], ["Ge", 0.8778, 0.125, 0.222], ["Si", 0.6223, 0.875, 0.222], ["Ge", 0.8778, 0.625, 0.222], ["Si", 0.0027, 0.25, 0.1776], ["Ge", 0.2472, 0.0, 0.1776], ["Si", 0.0027, 0.75, 0.1776], ["Ge", 0.2472, 0.5, 0.1776], ["Si", 0.5027, 0.25, 0.1776], ["Ge", 0.7472, 0.0, 0.1776], ["Si", 0.5027, 0.75, 0.1776], ["Ge", 0.7472, 0.5, 0.1776], ["Si", 0.1223, 0.125, 0.1332], ["Ge", 0.3778, 0.375, 0.1332], ["Si", 0.1223, 0.625, 0.1332], ["Ge", 0.3778, 0.875, 0.1332], ["Si", 0.6223, 0.125, 0.1332], ["Ge", 0.8778, 0.375, 0.1332], ["Si", 0.6223, 0.625, 0.1332], ["Ge", 0.8778, 0.875, 0.1332], ["Si", 0.0038, 0.9992, 0.091], ["Ge", 0.2448, 0.2541, 0.0879], ["Si", 0.9989, 0.5061, 0.0882], ["Ge", 0.2555, 0.7481, 0.087], ["Si", 0.507, 0.9953, 0.0886], ["Ge", 0.7442, 0.2549, 0.0878], ["Si", 0.5048, 0.4989, 0.0865], ["Ge", 0.7459, 0.7563, 0.0882], ["Si", 0.1117, 0.3776, 0.0433], ["Ge", 0.3845, 0.1282, 0.0467], ["Si", 0.1291, 0.8833, 0.0468], ["Ge", 0.3892, 0.6247, 0.039], ["Si", 0.622, 0.3789, 0.0391], ["Ge", 0.8809, 0.1247, 0.0492], ["Si", 0.6112, 0.8622, 0.0415], ["Ge", 0.8884, 0.6447, 0.0435], ["Si", 0.0038, 0.2362, 0.0024], ["Ge", 0.2263, 0.0362, 0.0033], ["Si", 0.0439, 0.7459, 1.0], ["Ge", 0.2357, 0.5041, 0.9984], ["Si", 0.5277, 0.2134, 0.9994], ["Ge", 0.7449, 0.008, 0.0048], ["Si", 0.5079, 0.7018, 0.9789], ["Ge", 0.7456, 0.534, 0.001], ["O", 0.7605, 0.6491, 0.7013], ["O", 0.0674, 0.2625, 0.757], ["O", 0.0806, 0.7295, 0.7853], ["O", 0.3936, 0.3954, 0.4597], ["Al", 0.5375, 0.3289, 0.5882], ["Al", 0.7966, 0.3568, 0.9241], ["Al", 0.0013, 0.4252, 0.5854], ["O", 0.6018, 0.6794, 0.6453], ["O", 0.7961, 0.7817, 0.6001], ["O", 0.2357, 0.5399, 0.8607], ["Y", 0.4933, 0.0322, 0.7368], ["Al", 0.4639, 0.5764, 0.769], ["O", 0.1144, 0.1467, 0.6723], ["Al", 0.2694, 0.134, 0.82], ["O", 0.8052, 0.4189, 0.6597], ["O", 0.5584, 0.5727, 0.4739], ["O", 0.1146, 0.1494, 0.9856], ["O", 0.1463, 0.036, 0.7984], ["Y", 0.6634, 0.8704, 0.6405], ["Y", 0.4325, 0.9936, 0.9106], ["O", 0.7167, 0.2953, 0.8133], ["O", 0.2606, 0.2955, 0.815], ["Al", 0.2772, 0.4393, 0.5958], ["Y", 0.8367, 0.8843, 0.5413], ["Y", 0.1125, 0.6555, 0.5398], ["O", 0.0167, 0.3071, 0.6231], ["O", 0.0408, 0.8074, 0.9535], ["Al", 0.8466, 0.7776, 0.7177], ["O", 0.8136, 0.6958, 0.9059], ["O", 0.0436, 0.9198, 0.6409], ["O", 0.5488, 0.4705, 0.6179], ["O", 0.7286, 0.7506, 0.4991], ["O", 0.5589, 0.6657, 0.563], ["O", 0.6494, 0.6529, 0.9778], ["O", 0.392, 0.3801, 0.5635], ["Al", 0.0849, 0.6075, 0.7284], ["O", 0.3774, 0.8854, 0.4588], ["O", 0.5035, 0.25, 0.6369], ["O", 0.2364, 0.8034, 0.8403], ["O", 0.2393, 0.4859, 0.9413], ["O", 0.2605, 0.0134, 0.948], ["O", 0.3173, 0.3512, 0.7366], ["Al", 0.852, 0.2809, 0.8437], ["Al", 0.1866, 0.3614, 0.7696], ["Al", 0.5242, 0.4988, 0.9066], ["O", 0.7323, 0.4437, 0.747], ["O", 0.6351, 0.0574, 0.6782], ["Al", 0.0077, 0.0302, 0.6775], ["O", 0.8632, 0.4223, 0.8741], ["Y", 0.9747, 0.7354, 0.6319], ["Al", 0.7812, 0.0559, 0.71], ["O", 0.3845, 0.7773, 0.6347], ["O", 0.4867, 0.8848, 0.7869], ["Al", 0.4855, 0.6296, 0.6103], ["O", 0.9222, 0.3259, 0.5478], ["O", 0.7307, 0.9154, 0.8721], ["O", 0.8785, 0.384, 0.4605], ["Al", 0.6367, 0.627, 0.5173], ["Al", 0.8974, 0.1225, 0.9282], ["Al", 0.8212, 0.5034, 0.7061], ["O", 0.5909, 0.8248, 0.7124], ["Al", 0.9232, 0.7463, 0.8048], ["Al", 0.2035, 0.6247, 0.8128], ["O", 0.2814, 0.0689, 0.8707], ["O", 0.4552, 0.2158, 0.9539], ["O", 0.5095, 0.9871, 0.602], ["O", 0.9344, 0.5621, 0.5955], ["Al", 0.571, 0.0514, 0.5506], ["O", 0.8034, 0.2076, 0.8926], ["O", 0.8264, 0.9983, 0.9538], ["Y", 0.1958, 0.67, 0.9143], ["Al", 0.2612, 0.6788, 0.6475], ["O", 0.2145, 0.2052, 0.5764], ["O", 0.9135, 0.1556, 0.8185], ["O", 0.9634, 0.0331, 0.733], ["O", 0.0455, 0.0637, 0.4791], ["O", 0.544, 0.2514, 0.7396], ["Al", 0.5134, 0.0996, 0.6457], ["O", 0.3548, 0.6644, 0.7946], ["O", 0.8055, 0.7978, 0.771], ["O", 0.1522, 0.5167, 0.7741], ["O", 0.6964, 0.3149, 0.5763], ["O", 0.4219, 0.3838, 0.8897], ["O", 0.2364, 0.7162, 0.4953], ["O", 0.7221, 0.0324, 0.569], ["Y", 0.7332, 0.5432, 0.607], ["Al", 0.7724, 0.3624, 0.527], ["Al", 0.6913, 0.2931, 0.7549], ["O", 0.8605, 0.613, 0.8235], ["Y", 0.9603, 0.29, 0.6945], ["O", 0.8818, 0.8936, 0.465], ["O", 0.8143, 0.9019, 0.6865], ["Al", 0.0904, 0.9483, 0.5875], ["O", 0.2105, 0.6331, 0.6966], ["Y", 0.689, 0.5113, 0.8127], ["O", 0.457, 0.612, 0.9391], ["O", 0.145, 0.6409, 0.9886], ["Y", 0.0725, 0.1987, 0.5251], ["O", 0.2585, 0.3506, 0.6425], ["O", 0.1798, 0.2709, 0.9025], ["O", 0.5547, 0.9968, 0.4985], ["O", 0.1464, 0.4605, 0.5662], ["O", 0.5475, 0.1324, 0.8769], ["Al", 0.343, 0.2392, 0.544], ["O", 0.4937, 0.437, 0.7937], ["O", 0.0243, 0.552, 0.4894], ["O", 0.7999, 0.2072, 0.7306], ["O", 0.0242, 0.0569, 0.9061], ["O", 0.6421, 0.1266, 0.988], ["Al", 0.6358, 0.8309, 0.7678], ["O", 0.5074, 0.834, 0.9551], ["Al", 0.4213, 0.2977, 0.7762], ["O", 0.9727, 0.8729, 0.8348], ["O", 0.0352, 0.6567, 0.8823], ["O", 0.2443, 0.9623, 0.5893], ["O", 0.9865, 0.7225, 0.7051], ["Al", 0.5971, 0.6687, 0.7019], ["O", 0.5998, 0.6664, 0.776], ["Y", 0.631, 0.7587, 0.8996], ["O", 0.6819, 0.002, 0.7644], ["O", 0.8267, 0.4784, 0.9572], ["O", 0.0169, 0.829, 0.5582], ["Al", 0.1189, 0.8803, 0.814], ["O", 0.1508, 0.6967, 0.6092], ["O", 0.3448, 0.5593, 0.6233], ["Al", 0.0153, 0.121, 0.7767], ["O", 0.9898, 0.069, 0.57], ["O", 0.7377, 0.5143, 0.534], ["Al", 0.2595, 0.4003, 0.8908], ["Al", 0.3942, 0.8025, 0.8222], ["O", 0.6004, 0.5832, 0.8691], ["O", 0.3987, 0.135, 0.7873], ["O", 0.875, 0.115, 0.6618], ["Al", 0.1726, 0.1173, 0.9115], ["O", 0.7194, 0.2481, 0.4927], ["O", 0.3924, 0.0238, 0.6706], ["Y", 0.7003, 0.0687, 0.835], ["Y", 0.8384, 0.1809, 0.5983], ["Al", 0.3604, 0.9303, 0.6232], ["O", 0.2577, 0.2306, 0.4963], ["Y", 0.9181, 0.8627, 0.9027], ["Al", 0.5194, 0.2636, 0.9054], ["O", 0.9766, 0.4873, 0.7164], ["O", 0.4897, 0.1861, 0.5531], ["O", 0.6324, 0.3732, 0.919], ["O", 0.4622, 0.8361, 0.8707], ["Y", 0.4238, 0.3964, 0.6786], ["Al", 0.1617, 0.2323, 0.6292], ["O", 0.4823, 0.5643, 0.7129], ["O", 0.9158, 0.2568, 0.9593], ["Al", 0.8967, 0.586, 0.8787]]}, "structure_after_r2scan": {"lattice_angstrom": [[11.106, 0.0, 0.0], [0.0, 11.106, 0.0], [0.0, 0.0, 31.262]], "sites_fractional": [["Si", 0.9784, 0.9786, 0.4416], ["Ge", 0.2847, 0.2772, 0.4419], ["Si", 0.9757, 0.4818, 0.4473], ["Ge", 0.2663, 0.7649, 0.4442], ["Si", 0.4864, 0.9658, 0.4507], ["Ge", 0.7622, 0.2702, 0.439], ["Si", 0.4844, 0.4877, 0.4396], ["Ge", 0.7678, 0.7709, 0.444], ["Si", 0.1197, 0.376, 0.4033], ["Ge", 0.3933, 0.1209, 0.404], ["Si", 0.1196, 0.8709, 0.4007], ["Ge", 0.376, 0.6266, 0.398], ["Si", 0.6197, 0.378, 0.3967], ["Ge", 0.8761, 0.1211, 0.3985], ["Si", 0.619, 0.8733, 0.4013], ["Ge", 0.8813, 0.6236, 0.4011], ["Si", 0.0044, 0.249, 0.3561], ["Ge", 0.2488, 0.0029, 0.358], ["Si", 0.0033, 0.7484, 0.3552], ["Ge", 0.2431, 0.5, 0.3558], ["Si", 0.5036, 0.2468, 0.3547], ["Ge", 0.7423, 0.999, 0.3553], ["Si", 0.5032, 0.7486, 0.3549], ["Ge", 0.7478, 0.5043, 0.3549], ["Si", 0.1223, 0.125, 0.3109], ["Ge", 0.3778, 0.375, 0.3109], ["Si", 0.1223, 0.625, 0.3109], ["Ge", 0.3778, 0.875, 0.3109], ["Si", 0.6223, 0.125, 0.3109], ["Ge", 0.8778, 0.375, 0.3109], ["Si", 0.6223, 0.625, 0.3109], ["Ge", 0.8778, 0.875, 0.3109], ["Si", 0.0027, 0.0, 0.2664], ["Ge", 0.2472, 0.25, 0.2664], ["Si", 0.0027, 0.5, 0.2664], ["Ge", 0.2472, 0.75, 0.2664], ["Si", 0.5027, 0.0, 0.2664], ["Ge", 0.7472, 0.25, 0.2664], ["Si", 0.5027, 0.5, 0.2664], ["Ge", 0.7472, 0.75, 0.2664], ["Si", 0.1223, 0.375, 0.222], ["Ge", 0.3778, 0.125, 0.222], ["Si", 0.1223, 0.875, 0.222], ["Ge", 0.3778, 0.625, 0.222], ["Si", 0.6223, 0.375, 0.222], ["Ge", 0.8778, 0.125, 0.222], ["Si", 0.6223, 0.875, 0.222], ["Ge", 0.8778, 0.625, 0.222], ["Si", 0.0027, 0.25, 0.1776], ["Ge", 0.2472, 0.0, 0.1776], ["Si", 0.0027, 0.75, 0.1776], ["Ge", 0.2472, 0.5, 0.1776], ["Si", 0.5027, 0.25, 0.1776], ["Ge", 0.7472, 0.0, 0.1776], ["Si", 0.5027, 0.75, 0.1776], ["Ge", 0.7472, 0.5, 0.1776], ["Si", 0.1223, 0.125, 0.1332], ["Ge", 0.3778, 0.375, 0.1332], ["Si", 0.1223, 0.625, 0.1332], ["Ge", 0.3778, 0.875, 0.1332], ["Si", 0.6223, 0.125, 0.1332], ["Ge", 0.8778, 0.375, 0.1332], ["Si", 0.6223, 0.625, 0.1332], ["Ge", 0.8778, 0.875, 0.1332], ["Si", 0.0026, 0.9988, 0.0912], ["Ge", 0.2433, 0.2525, 0.0883], ["Si", 0.9987, 0.5041, 0.0883], ["Ge", 0.2542, 0.7477, 0.087], ["Si", 0.5058, 0.9946, 0.0892], ["Ge", 0.7428, 0.2549, 0.0884], ["Si", 0.5038, 0.4987, 0.0869], ["Ge", 0.7454, 0.7554, 0.0879], ["Si", 0.1057, 0.3705, 0.0433], ["Ge", 0.3784, 0.1228, 0.0472], ["Si", 0.1223, 0.8775, 0.0463], ["Ge", 0.3846, 0.6209, 0.0393], ["Si", 0.6181, 0.3751, 0.0393], ["Ge", 0.8733, 0.1188, 0.0497], ["Si", 0.6037, 0.8568, 0.0418], ["Ge", 0.8839, 0.6369, 0.0429], ["Si", 0.997, 0.227, 0.0031], ["Ge", 0.2207, 0.0284, 0.0037], ["Si", 0.0374, 0.7372, 0.0001], ["Ge", 0.2308, 0.4975, 0.0004], ["Si", 0.5214, 0.2095, 0.0008], ["Ge", 0.7347, 0.0032, 0.006], ["Si", 0.506, 0.6916, 0.9809], ["Ge", 0.7425, 0.5249, 0.9999], ["O", 0.7494, 0.6305, 0.7027], ["O", 0.052, 0.2436, 0.7558], ["O", 0.0612, 0.7075, 0.7846], ["O", 0.3877, 0.3919, 0.4594], ["Al", 0.5312, 0.3133, 0.5875], ["Al", 0.7856, 0.3393, 0.9237], ["Al", 0.9965, 0.4127, 0.5851], ["O", 0.5932, 0.6572, 0.6471], ["O", 0.7881, 0.7674, 0.6001], ["O", 0.223, 0.5187, 0.8626], ["Y", 0.4793, 0.008, 0.7361], ["Al", 0.4457, 0.5531, 0.7683], ["O", 0.1098, 0.1342, 0.6717], ["Al", 0.2556, 0.1097, 0.8183], ["O", 0.7978, 0.4004, 0.6608], ["O", 0.5534, 0.5652, 0.4746], ["O", 0.106, 0.1382, 0.9864], ["O", 0.1302, 0.0126, 0.7968], ["Y", 0.6487, 0.8473, 0.64], ["Y", 0.4179, 0.9703, 0.9095], ["O", 0.7017, 0.2713, 0.8123], ["O", 0.2482, 0.2699, 0.8119], ["Al", 0.2718, 0.4252, 0.5958], ["Y", 0.831, 0.8711, 0.5416], ["Y", 0.1126, 0.6458, 0.5394], ["O", 0.0114, 0.2931, 0.6221], ["O", 0.0253, 0.7879, 0.9519], ["Al", 0.8327, 0.7627, 0.7175], ["O", 0.7991, 0.6802, 0.9042], ["O", 0.0376, 0.9064, 0.6397], ["O", 0.5414, 0.4531, 0.6174], ["O", 0.7235, 0.7409, 0.4989], ["O", 0.5509, 0.6559, 0.5641], ["O", 0.6506, 0.6518, 0.9802], ["O", 0.3858, 0.3661, 0.5633], ["Al", 0.0725, 0.5958, 0.7296], ["O", 0.3679, 0.8854, 0.4573], ["O", 0.4988, 0.2312, 0.6356], ["O", 0.2163, 0.7783, 0.8399], ["O", 0.2306, 0.4743, 0.9434], ["O", 0.2509, 0.0019, 0.9481], ["O", 0.3026, 0.3314, 0.7351], ["Al", 0.8378, 0.2598, 0.843], ["Al", 0.1723, 0.3411, 0.7684], ["Al", 0.5152, 0.4784, 0.9074], ["O", 0.72, 0.4205, 0.7465], ["O", 0.6275, 0.038, 0.6771], ["Al", 0.0064, 0.0171, 0.6763], ["O", 0.8475, 0.402, 0.8724], ["Y", 0.9679, 0.7208, 0.6321], ["Al", 0.7778, 0.041, 0.7029], ["O", 0.3789, 0.761, 0.6343], ["O", 0.4583, 0.8551, 0.7836], ["Al", 0.4782, 0.6124, 0.6109], ["O", 0.9161, 0.3156, 0.5472], ["O", 0.7111, 0.8966, 0.8735], ["O", 0.8729, 0.3805, 0.46], ["Al", 0.6306, 0.6185, 0.5183], ["Al", 0.8894, 0.1092, 0.9293], ["Al", 0.8108, 0.4862, 0.7074], ["O", 0.5807, 0.8067, 0.7124], ["Al", 0.9039, 0.7259, 0.8049], ["Al", 0.1867, 0.6004, 0.8147], ["O", 0.2653, 0.0462, 0.8693], ["O", 0.4448, 0.2086, 0.9565], ["O", 0.5029, 0.9706, 0.5999], ["O", 0.9265, 0.5457, 0.5978], ["Al", 0.5649, 0.0377, 0.5491], ["O", 0.7941, 0.1895, 0.8931], ["O", 0.8161, 0.9871, 0.955], ["Y", 0.1743, 0.653, 0.914], ["Al", 0.2542, 0.6631, 0.6485], ["O", 0.2093, 0.1905, 0.5755], ["O", 0.9006, 0.1364, 0.8175], ["O", 0.9534, 0.0161, 0.7303], ["O", 0.042, 0.0546, 0.4785], ["O", 0.5285, 0.2318, 0.7377], ["Al", 0.507, 0.0811, 0.6445], ["O", 0.3376, 0.6376, 0.7957], ["O", 0.789, 0.781, 0.7708], ["O", 0.1388, 0.496, 0.7748], ["O", 0.6908, 0.3031, 0.5758], ["O", 0.41, 0.3664, 0.8913], ["O", 0.2335, 0.71, 0.4945], ["O", 0.7158, 0.021, 0.5673], ["Y", 0.7263, 0.5256, 0.6084], ["Al", 0.7668, 0.3543, 0.5268], ["Al", 0.6771, 0.2695, 0.7535], ["O", 0.8382, 0.594, 0.8231], ["Y", 0.9491, 0.2764, 0.6932], ["O", 0.8758, 0.8876, 0.4645], ["O", 0.8011, 0.8847, 0.6852], ["Al", 0.0841, 0.9345, 0.5862], ["O", 0.1986, 0.6237, 0.6977], ["Y", 0.6713, 0.4864, 0.812], ["O", 0.4636, 0.5923, 0.942], ["O", 0.1415, 0.6352, 0.9893], ["Y", 0.0678, 0.1886, 0.524], ["O", 0.2538, 0.3346, 0.6417], ["O", 0.1712, 0.2538, 0.903], ["O", 0.5497, 0.9871, 0.4966], ["O", 0.1413, 0.448, 0.566], ["O", 0.5311, 0.1127, 0.8788], ["Al", 0.3375, 0.2259, 0.5432], ["O", 0.4782, 0.4138, 0.7926], ["O", 0.0182, 0.5457, 0.49], ["O", 0.7858, 0.1842, 0.7286], ["O", 0.0132, 0.0409, 0.9063], ["O", 0.6375, 0.1256, 0.9886], ["Al", 0.6164, 0.8112, 0.7689], ["O", 0.4945, 0.8187, 0.9539], ["Al", 0.4043, 0.2745, 0.7753], ["O", 0.9558, 0.8514, 0.8351], ["O", 0.0202, 0.6293, 0.8796], ["O", 0.2381, 0.9455, 0.5877], ["O", 0.9735, 0.7092, 0.7048], ["Al", 0.5857, 0.6487, 0.7044], ["O", 0.5839, 0.6438, 0.7742], ["Y", 0.6135, 0.736, 0.8988], ["O", 0.6526, 0.9773, 0.7714], ["O", 0.8141, 0.4678, 0.9539], ["O", 0.011, 0.8144, 0.5578], ["Al", 0.1007, 0.8577, 0.8133], ["O", 0.1447, 0.6816, 0.6098], ["O", 0.3374, 0.5441, 0.6239], ["Al", 0.0006, 0.1018, 0.7754], ["O", 0.9846, 0.0555, 0.5684], ["O", 0.7304, 0.5049, 0.535], ["Al", 0.2492, 0.3854, 0.8945], ["Al", 0.3736, 0.7778, 0.8215], ["O", 0.5856, 0.5614, 0.8681], ["O", 0.3869, 0.1109, 0.7865], ["O", 0.8718, 0.0995, 0.6587], ["Al", 0.1619, 0.0998, 0.9105], ["O", 0.7136, 0.2427, 0.4917], ["O", 0.3854, 0.0049, 0.6687], ["Y", 0.6823, 0.0501, 0.836], ["Y", 0.833, 0.167, 0.5956], ["Al", 0.3539, 0.9127, 0.6214], ["O", 0.2528, 0.2227, 0.4955], ["Y", 0.8968, 0.8493, 0.903], ["Al", 0.5064, 0.2451, 0.9068], ["O", 0.9663, 0.4732, 0.7172], ["O", 0.4846, 0.1728, 0.552], ["O", 0.6225, 0.3534, 0.9183], ["O", 0.4443, 0.813, 0.8693], ["Y", 0.4183, 0.3726, 0.6792], ["Al", 0.1559, 0.2184, 0.6283], ["O", 0.4683, 0.5437, 0.7123], ["O", 0.9082, 0.2453, 0.9597], ["Al", 0.8784, 0.5658, 0.878]]}, "definitions": "The barrier for holes is the channel's valence edge less the insulator's, and that for electrons is the insulator's conduction edge less the channel's. By our own rule, the glass's valence edge passes over one filled level for every 20 anions, which in oxides usually puts it 0.2 to 0.7 eV under the highest, and with nitrogen can put it further. Its conduction edge passes over up to as many empty levels that are spread over fewer than ten atoms.", "run_times": ["r²SCAN and HSE06 on the channel's crystal in our DFT code (8 atoms): 40 s on 16 vCPUs (AMD EPYC).", "melt, quench and vibrations of the glass with PET-MAD, 6 runs (115 atoms): 1,015 to 2,264 s each on 4 vCPUs (AMD EPYC, Intel Xeon).", "r²SCAN relaxation of the glass in our DFT code, 6 runs (115 atoms): 102 to 998 s each on 16 vCPUs (AMD EPYC, Intel Xeon).", "levels of the glass in our DFT code, once with HSE06 and twice with dielectric-dependent PBE0, 6 runs (115 atoms): 194 to 282 s each on 16 vCPUs (AMD EPYC, Intel Xeon).", "melt and quench of the insulator on the channel with PET-MAD, 10 runs (239 atoms): 1,036 to 1,343 s each on 16 vCPUs (AMD EPYC).", "r²SCAN relaxation of the stack in our DFT code, 10 runs (239 atoms): 140 to 410 s each on 16 vCPUs (AMD EPYC, Intel Xeon)."]}